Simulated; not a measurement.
{"formula": "Zn(N3)2", "space_group": "C2", "property": "Bader charges", "method": {"name": "r²SCAN, with Bader's analysis of the density", "program": "our DFT code", "known_error": "In our tests on over 100 crystals, our DFT code's and VASP's mean charges of an element differed by 0.01 e in the median, and by about 0.3 e at most, in perchlorates, where our DFT code's match a calculation with all the electrons."}, "notes": ["Sites are numbered by element in the order of the structure's list, and are given only where an element's atoms differ by 0.05 e or more.", "A Bader charge is not an oxidation state: in a salt it's usually smaller, and in an alloy it also counts how the atoms share the space.", "Our own script averages the atoms' charges, and gives any maximum of the density on a bond between two like atoms of a non-metal or metalloid to those atoms.", "The remaining notes are on the crystal's structure and ground state.", "r²SCAN makes azides too stable beside N₂. So an azide can seem stable though the real one would release energy by giving off N₂.", "The gap in r²SCAN is typically 20 to 30% too narrow, by our tests."], "values": {"mean_charges_e": {"Zn": 1.3, "N": -0.22}, "charges_of_unlike_sites_e": {"N1": 0.05, "N2": -0.18, "N3": -0.5, "N4": -0.16, "N5": -0.26, "N6": 0.05, "N7": -0.19, "N8": -0.51}, "mean_basin_volumes_Å3": {"Zn": 11.4, "N": 14.4}}, "structure": {"cell": {"a": 10.97, "b": 5.635, "c": 7.185, "beta": 117.37}, "sites": [["Zn", "4c", 0.1412, 0, 0.931], ["N", "2a", 0, 0.4399, 0], ["N", "2a", 0, 0.641, 0], ["N", "2a", 0, 0.8579, 0], ["N", "2b", 0, 0.1806, 0.5], ["N", "4c", 0.0848, 0.1899, 0.6738], ["N", "4c", 0.1555, 0.6727, 0.4965], ["N", "4c", 0.1875, 0.6871, 0.6706], ["N", "4c", 0.2191, 0.7072, 0.856]], "relaxed_in": "r²SCAN", "starting_structure": "a calculated one from the Materials Cloud three-dimensional crystals database, as copied in the data set Massive Atomic Diversity"}, "ground_state": {"method": "r²SCAN", "program": "our DFT code", "energy_above_hull_meV_per_atom": 415, "magnetic_order": "none"}, "run_times": {"this_property": ["Our DFT code, r²SCAN single point with Bader charges (14 atoms, 192 k-points): 26 s on 4 vCPUs (AMD EPYC)."]}}